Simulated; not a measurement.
{"fragment": "SiCl2F2", "formula": "SiCl2F2", "face": "HfSi(210)", "about": "Part of a network of reactions for the thermal atomic layer deposition of HfSi on itself. The slab was cut from the crystal at rev-vdW-DF2's lattice (a = 6.878, b = 3.778, c = 5.234 Å), and is 6.0 Å thick, with its lowest 42% of atoms held and Si outermost. In rev-vdW-DF2 it had the lowest surface energy of 39 endings of 9 low-index faces that aren't polar, each in its smallest cell, at chemical potentials midway between those of the film's equilibria with its two neighbouring solids. In rev-vdW-DF2's tests of this slab with Cl, CO and an adatom, a finer k-mesh than the energies' moved an energy of adsorption by up to 0.004 eV (0.2%), a wider cell (where the site was the same) by 0.009 eV (0.5%), and more held layers by 0.07 eV (4.1%), where the percentages are of those energies' mean size.", "method": "Plane-wave PAW DFT. rev-vdW-DF2 made the structures and vibrations, from starts that learned potentials proposed, and r²SCAN+rVV10, optB88-vdW and RPBE are single points on those structures. optB88-vdW is close kin to rev-vdW-DF2, so their agreement shows little, and RPBE has no dispersion, so it binds large fragments too weakly. A star marks what is adsorbed. Each fragment is alone in its cell on a clean face, where a film that grows is crowded and rough. Energies are electronic, with no zero-point energy unless they say so. The slab is Hf24Si24, with its lowest 20 atoms held, in a cell of 1.07 nm² by 25 Å, with a dipole correction. Its k-mesh is 2×2 shifted for structures and 3×3 for energies, which are extrapolated from a Gaussian smearing of 0.2 eV. Each energy had a search for lower electronic states. rev-vdW-DF2's also tested for a magnet, and the other methods have spin only where it found one. Free molecules and solids were relaxed in rev-vdW-DF2 too, in cells and meshes of their own, and each method has one cutoff for them and the slab. Atoms count as bonded within 1.22 times the sum of their covalent radii plus 0.1 Å, and hollows of different stacking aren't told apart. Wavenumbers are with the slab held still, so by the reduced mass the stretch of a bond to one of its atoms is too low, by up to about half where that atom is much the lighter.", "search": "The learned potential PET-MAD relaxed 112 starts, which were made by bringing the free molecule down onto the face, so a form that lies behind a barrier isn't among them. It then tried 96 changes to the lowest. Another learned potential relaxed 144 more starts. DFT relaxed 5 of the proposed structures.", "known_errors": ["Against 9 binding energies of H, O and small molecules on Ru, Rh and Ir, derived from measurements, the mean absolute error was 0.33 eV (29% of the mean size) in rev-vdW-DF2, 0.49 (43%) in r²SCAN+rVV10, 0.33 (29%) in optB88-vdW and 0.29 (25%) in RPBE. In rev-vdW-DF2, all of them were too strong. RPBE's error is mostly that of NH₃ and two alkanes, which it binds too weakly or not at all. In rev-vdW-DF2, 7 differences between them of over 0.2 eV (0.61 on average) were 25% off, and 100% had the right sign. So rev-vdW-DF2 missed our pass mark (0.2 eV and 25%, with differences under 50% off and 85% right in sign). Trends between faces are barely tested. No measured case had a halogen, a precursor or a large ligand, or was on Mo or a compound.", "A random 75 early fragments were searched again, about three times as hard and from another seed. In rev-vdW-DF2 that found a state over 0.1 eV lower (3% of a mean formation energy) in 6 of them, by at most 0.8 eV. The larger ones among them had had about 50 to 65 starts on PET-MAD, where later ones have 112."], "adsorption_energy_eV": {"reaction": "SiCl2F2(g) → SiCl2F2*", "rev-vdW-DF2": -0.55, "r²SCAN+rVV10": -0.61, "optB88-vdW": -0.63, "RPBE": 0.16, "range": "0.79 eV, 162% of their mean size (0.08 eV without RPBE)", "signs": "differ, but only by RPBE's"}, "formation_energy_eV": {"reaction": "2 HF(g) + SiH4(g) + 2 HCl(g) → SiCl2F2* + 4 H2(g)", "rev-vdW-DF2": -4.68, "r²SCAN+rVV10": -5.03, "optB88-vdW": -4.92, "RPBE": -3.53, "range": "1.50 eV, 33% of their mean size (0.35 eV without RPBE)", "signs": "agree"}, "desorption": {"about": "Whole, by detailed balance with an ideal gas, assuming that every collision sticks with no barrier, on 15 sites a nm². It may react sooner. The adsorbate's atoms vibrate harmonically on a rigid slab, with imaginary modes and those under 50 cm⁻¹ raised to that, which understates the entropy of what is loosely bound.", "°C": [200, 300, 400], "rev-vdW-DF2_zero_point_change_on_adsorbing_eV": 0.02, "free_energy_of_adsorption_at_10_Pa_eV": {"rev-vdW-DF2": [0.67, 0.91, 1.15], "r²SCAN+rVV10": [0.62, 0.86, 1.09], "optB88-vdW": [0.6, 0.84, 1.07]}, "log10_rate_constant_per_s": {"rev-vdW-DF2": [11.0, 11.8, 12.4], "r²SCAN+rVV10": [10.4, 11.3, 12.0], "optB88-vdW": [10.2, 11.2, 11.8], "range": [0.8, 0.6, 0.6]}, "unbound_at_this_structure_or_too_weakly_bound_for_a_rate_in": ["RPBE"]}, "in_rev-vdW-DF2": {"bonded": "Cl to 1 Hf", "bonds_to_the_slab_Å": {"Cl4–Hf(s)": [2.83]}, "own_bonds_Å": {"F1–Si2": 1.58, "Si2–F3": 1.58, "Si2–Cl4": 2.06, "Si2–Cl5": 2.02}, "bader_charge_e": -0.1, "bader_charges_e": {"F1": -0.84, "Si2": 3.09, "F3": -0.83, "Cl4": -0.76, "Cl5": -0.75}, "work_function_eV": {"clean": 4.4, "with_it": 4.2}, "d_band_centre_of_the_bonded_atoms_when_clean_eV": 1.36, "largest_move_of_a_slab_atom_Å": 0.06, "wavenumbers_cm-1": "23 29 33 49 55 94 165 196 245 285 299 459 593 873 949", "poses_and_their_eV_above_it_on_the_structures_mesh": [["Cl to 1 Hf", 0.0], ["F to 1 Hf", 0.04], ["F to 1 Hf", 0.09]], "structure_Å": "F1 0.00 0.00 3.43; Si2 -1.52 0.42 3.47; F3 -2.01 0.32 4.97; Cl4 -2.65 -0.97 2.43; Cl5 -1.80 2.29 2.78; Hf(s) -2.29 -0.96 -0.38"}, "run_times": ["a search for a fragment's poses with the learned potential PET-MAD (53 atoms): 365 s on 16 vCPUs (Intel Xeon).", "relaxations with a learned potential, and not DFT (53 atoms): 16 s on one shared H100.", "rev-vdW-DF2 relaxation of a slab, 6 runs (48 to 53 atoms): 67 to 375 s each on 16 vCPUs (AMD EPYC, Intel Xeon).", "rev-vdW-DF2 single point on a slab, with a search for lower electronic states, 4 runs (48 to 53 atoms): 46 to 392 s each on 16 vCPUs (AMD EPYC, Intel Xeon).", "r²SCAN+rVV10 single point on a slab, with a search for lower electronic states, 2 runs (48 to 53 atoms): 94 to 118 s each on 16 vCPUs (AMD EPYC).", "optB88-vdW single point on a slab, with a search for lower electronic states, 2 runs (48 to 53 atoms): 55 to 143 s each on 16 vCPUs (Intel Xeon).", "RPBE single point on a slab, with a search for lower electronic states, 2 runs (48 to 53 atoms): 33 to 69 s each on 16 vCPUs (AMD EPYC, Intel Xeon).", "rev-vdW-DF2 force constants of an adsorbate by finite differences in the DFT code (53 atoms): 642 s on 16 vCPUs (Intel Xeon)."]}